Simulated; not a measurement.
{"formula": "MoO3", "space_group": "Pnma", "property": "the optical frequencies, with the atoms that move in each", "method": {"name": "lattice dynamics at Γ, starting from the crystal as relaxed in r²SCAN+D3", "program": "our DFT code", "run_in": "r²SCAN+D3", "as_run": ["Our DFT code calculated the vibrations at Γ by perturbation theory in r²SCAN+D3, for the relaxed crystal."], "in_general": "The harmonic frequencies at the zone centre of the primitive cell are calculated in the ground state's own method and magnetic order, for a metal or an insulator. They leave out the longitudinal shift, anharmonicity and the rest of the zone, so they can't show that a crystal is stable. Against 15 or more crystals' measurements, r²SCAN's and HSE06's highest frequency was typically 2 or 3% off, more if soft. Our DFT code gives the force constants, or VASP the forces on displaced atoms, from which our own scripts take them. The scripts impose the crystal's symmetry and the acoustic sum rule, and find the modes."}, "notes": ["Our DFT code calculated the vibrations at Γ by perturbation theory in r²SCAN+D3, for the relaxed crystal."], "caution": "Some of these results are doubtful; see the notes after them.", "values": {"lowest_optical_vibration_at_Γ_in_cm⁻¹": 46, "highest_vibration_at_Γ_without_the_longitudinal_shift_in_cm⁻¹": 1061}, "structure": {"cell": {"a": 13.953, "b": 3.675, "c": 3.912}, "sites": [["Mo", "4c", 0.104, 0.25, 0.0777], ["O", "4c", 0.0884, 0.25, 0.5196], ["O", "4c", 0.2229, 0.25, 0.0339], ["O", "4c", 0.4345, 0.25, 0.4998]], "relaxed_in": "r²SCAN+D3", "starting_structure": "a measured one from the Crystallography Open Database"}, "notes_on_the_results": {"notes": ["Optical vibrations at Γ in cm⁻¹, each with the element that has the largest share of its kinetic energy: 46 (67% Mo), 52 (70% Mo), 57 (70% Mo), 77 (70% Mo), 95 (77% Mo), 107 (73% Mo), 124 (85% Mo), 142 (70% Mo), 147 (70% Mo), 191 (100% O), 204 (90% O), 221 (96% O), 227 (89% O), 234 (98% O), 248 (99% O), 256 (99% O), 257 (71% O), 268 (98% O), 275 (85% O), 285 (85% O), 292 (88% O), 335 (86% O), 337 (86% O), 339 (90% O), 345 (82% O), 355 (93% O), 362 (90% O), 365 (97% O), 373 (92% O), 429 (81% O), 467 (91% O), 468 (90% O), 485 (84% O), 533 (96% O), 533 (96% O), 642 (98% O), 642 (98% O), 783 (90% O), 788 (90% O), 790 (90% O), 790 (90% O), 1006 (88% O), 1051 (85% O), 1054 (85% O), 1061 (85% O). In a polar crystal these are the transverse frequencies.", "Each element's frequency in cm⁻¹, if one of its atoms moved in every primitive cell, all in step, with the other atoms held, as a root mean square over sites and directions: Mo 323 and O 518. That leaves out the forces between an atom and its own copies, the nearest 3.7 Å away, so an atom that moved alone could be far faster. The root mean square of all the frequencies at Γ, with the three acoustic ones as zero, is 477 cm⁻¹."], "on_the_method": {"caveats": ["D3's coefficients change steeply with this crystal's size, which may have given it a false cell, energy, modulus or magnetic order."]}}, "run_times": {"this_calculation": ["Our DFT code, r²SCAN+D3 DFPT Γ-point phonons with their ground state (16 atoms, 50 k-points): 2.0 min on 16 vCPUs (AMD EPYC)."]}}